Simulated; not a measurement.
{"formula": "AgSbSe2", "space_group": "C2/c", "property": "electric field gradients and quadrupole couplings", "method": {"name": "r²SCAN+rVV10", "program": "dft", "known_error": "In our tests on 74 crystals, 83 quadrupole couplings of various elements lay typically 10% from the measured ones, and within 25% four times in five, though small ones can be far off."}, "notes": ["The gradients are for atoms at rest. Vzz is the tensor's principal value of largest size. A coupling is the size of eQVzz/h, for the isotope's tabulated quadrupole moment Q (Stone, IAEA, INDC(NDS)-0833, 2021). A site's number counts its element's sites in the structure's order.", "Spin–orbit coupling is left out, which can move the gradients at and beside Sb. In our tests it moved some heavy elements' by next to nothing, and Bi's in Bi₂Se₃ by over half.", "The remaining notes are on the crystal's structure and ground state.", "r²SCAN+rVV10 puts Cu's and Ag's filled d levels too high, so such a compound's gap is typically 0.6 to 1.1 eV too narrow, and can close."], "structure": {"cell": {"a": 13.331, "b": 4.441, "c": 13.804, "beta": 97.76}, "sites": [["Ag", "4a", 0, 0, 0], ["Ag", "4e", 0, 0.5066, 0.25], ["Sb", "8f", 0.2424, 0, 0.3728], ["Se", "8f", 0.1061, 0.38, 0.9231], ["Se", "8f", 0.1373, 0.0937, 0.1948]], "relaxed_in": "r²SCAN+rVV10", "starting_structure": "a calculated one from the Open Quantum Materials Database"}, "values": {"sites": {"Ag1": {"Vzz_1e21_V_per_m2": -15.9, "asymmetry": 0.36}, "Ag2": {"Vzz_1e21_V_per_m2": -6.83, "asymmetry": 0.29}, "Sb": {"Vzz_1e21_V_per_m2": -14.8, "asymmetry": 0.29, "Vzz_axis": "at 50° to its shortest bond (to Se)", "isotope": "121Sb", "quadrupole_coupling_size_MHz": 195, "highest_NQR_line_MHz": 57.4}, "Se1": {"Vzz_1e21_V_per_m2": 18.1, "asymmetry": 0.29}, "Se2": {"Vzz_1e21_V_per_m2": -22.0, "asymmetry": 0.46}}}, "ground_state": {"method": "r²SCAN+rVV10", "program": "dft", "energy_above_hull_meV_per_atom": 0, "magnetic_order": "none"}, "notes_on_the_results": {"notes": ["By Löwdin's projections, Sb's p orbital along the axis of Vzz holds 0.95 electrons, and the two across it 0.80 each on average. These counts move charge from anions to cations, so they compare only between sites with like neighbours, and to about 0.03 electron. In our tests an imbalance of under 0.2 electron followed the gradient poorly."]}, "run_times": {"this_property": ["r²SCAN+rVV10 single point with electric field gradients (16 atoms, 108 k-points): 17 s on 16 vCPUs (AMD EPYC).", "r²SCAN+rVV10 single point (16 atoms, 108 k-points): 22 s on 16 vCPUs (AMD EPYC).", "Together these used 10 vCPU-minutes."]}}